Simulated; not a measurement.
{"formula": "Ca4CuAg", "space_group": "C2/c", "property": "Bader charges", "method": {"name": "r²SCAN, with Bader's analysis of the density", "program": "our DFT code", "known_error": "In our tests on over 100 crystals, our DFT code's and VASP's mean charges of an element differed by 0.01 e in the median, and by about 0.3 e at most, in perchlorates, where our DFT code's match a calculation with all the electrons."}, "notes": ["Sites are numbered by element in the order of the structure's list, and are given only where an element's atoms differ by 0.05 e or more.", "A Bader charge is not an oxidation state: in a salt it's usually smaller, and in an alloy it also counts how the atoms share the space.", "Our own script averages the atoms' charges, and gives any maximum of the density on a bond between two like atoms of a non-metal or metalloid to those atoms.", "Electrons between the atoms, as in an electride, count as an atom's unless the density has a maximum there."], "structure": {"cell": {"a": 9.465, "b": 13.861, "c": 6.764, "beta": 124}, "sites": [["Ca", "8f", 0.1242, 0.1792, 0.0971], ["Ca", "8f", 0.2024, 0.4399, 0.2713], ["Cu", "4e", 0, 0.0005, 0.25], ["Ag", "4e", 0, 0.6346, 0.25]], "relaxed_in": "r²SCAN", "starting_structure": "a calculated one from the Alexandria database"}, "values": {"mean_charges_e": {"Ca": 1.16, "Cu": -2.14, "Ag": -2.51}, "charges_of_unlike_sites_e": {"Ca1": 1.19, "Ca2": 1.13}, "mean_basin_volumes_Å3": {"Ca": 20.4, "Cu": 44.6, "Ag": 57.7}}, "ground_state": {"method": "r²SCAN", "program": "our DFT code", "energy_above_hull_meV_per_atom": 50, "magnetic_order": "none"}, "run_times": {"this_property": ["Our DFT code, r²SCAN single point with Bader charges (12 atoms, 240 k-points): 21 s on 16 vCPUs (AMD EPYC)."]}}